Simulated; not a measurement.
{"formula": "ErPdGa2", "space_group": "Cmcm", "property": "optical response and colour of a metal", "method": {"name": "r²SCAN", "program": "our DFT code", "known_error": "In our tests on 21 metals, its reflectance near 633 nm missed the measured one by 4 percentage points in the median, but by 19 to 28 in copper, TiN and AuAl₂, and in an earlier test by 38 in VN."}, "notes": ["The spectrum is that of independent particles, without local fields or spin–orbit coupling. The free electrons' damping isn't calculated, but taken as 0.1 eV. The transitions between bands are smeared by 0.1 eV, and their lifetimes, which would smooth peaks and dips, are left out.", "A reflectance is a flat surface's at normal incidence, and the colour is that of its mirror reflection in daylight. They and ε are means over polarisations. The film is free-standing and has that mean ε, and the sunlight is AM1.5G. The sphere is far smaller than the wavelength, and a value for a range is a mean over photon energy.", "The 4f electrons of Er are held in the core, so every transition from or to them is missing.", "The lowest plasmon is taken as the first energy at which ε₁ rises through zero with an ε₂ under 2, or under 5 if that zero is sharp. The strongest peak of energy loss can lie far higher. Over 8 eV ε₁ often grazes zero, so the plasmon can be many eV wide, and another zero could have counted. Its energy hasn't been tested against measurement.", "The remaining notes are on the crystal's structure and ground state.", "Er is calculated as trivalent, with its 4f electrons held in the core, so their moment and levels are left out. Its PAW file is pslibrary's, regenerated with an added f projector that was set by agreement with VASP."], "structure": {"cell": {"a": 4.378, "b": 10.006, "c": 6.543}, "sites": [["Er", "4c", 0, 0.0884, 0.25], ["Pd", "4c", 0, 0.7992, 0.25], ["Ga", "8f", 0, 0.3729, 0.0537]], "relaxed_in": "r²SCAN", "starting_structure": "a calculated one from the Materials Project"}, "values": {"unscreened_plasma_energy_of_free_electrons_eV": 4.54, "least_unscreened_plasma_energy_over_polarisations_eV": 4.44, "polarisation_of_plasmon_and_onset": "none, as they are those of the mean ε", "lowest_plasmon_eV": 14.24, "interband_onset_eV": null, "reflectance_percent": {"450 nm": 48, "550 nm": 53, "633 nm": 54, "650 nm": 54}, "permittivity_at_633_nm": {"ε1": -2.2, "ε2": 18}, "interband_ε2": {"0.5 eV": 35, "0.75 eV": 26, "1 eV": 29, "1.25 eV": 32, "1.5 eV": 24, "2 eV": 17, "3 eV": 11, "5 eV": 10}, "plasmonic_quality_−ε1/ε2_at_633_nm": 0.12, "colour_CIELAB": {"L*": 78, "a*": -1, "b*": 4, "C*": 4}, "sunlight_absorbed_by_an_opaque_piece_percent": 43, "daylight_through_a_10_nm_film_percent": 27, "width_of_hyperbolic_range_eV": 0.0, "absorption_of_a_small_sphere_in_water_um2_per_um3": {"400 to 700 nm": 17, "700 to 1350 nm": 5.7}, "mean_interband_ε2_from_800_to_2500_nm": 28}, "ground_state": {"method": "r²SCAN", "program": "our DFT code", "energy_above_hull_meV_per_atom": 0, "magnetic_order_without_4f_moments": "none"}, "notes_on_the_results": {"notes": ["The free electrons' plasma energy is 4.54 eV (4.7 along a, 4.5 along b and 4.4 along c). The mean ε₁ first rises through zero at 0.92 eV, but with an ε₂ of 29 that is too damped to count as a plasmon. The lowest zero that is sharp, or has little loss, is the plasmon at 14.24 eV.", "Up to 8 eV, the mean ε₂ of the transitions between bands has a local peak of 33 at 1.2 eV. It is already over 1 at 0.3 eV, the lowest energy that is looked at, so no onset is given. A clear window, in which it stays under 1 just above the plasmon, is looked for only where the plasmon lies under 5 eV.", "At 633 nm, by axis, ε is 4.0 + 13i along a, −3.7 + 22i along b and −6.8 + 19i along c. Depending on the polarisation, it reflects 42% along a, 59% along b and 61% along c, a contrast of 18 points by the unrounded values.", "The absorption of a small sphere of it in water has no strong, clear peak between 0.5 and 5 eV, but rises to 53 μm² per μm³ by 5 eV. The sphere's plasmon needs ε₁ near −3.5 and a small ε₂.", "From 2.70 eV to 4.76 eV, ε₁ is negative for one polarisation and positive for another, and that is the widest of several such stretches. But to count as hyperbolic it has to be larger in size than ε₂ in both, and no such range is 0.05 eV wide. Within that stretch it comes nearest at 3.96 eV, where ε is 5.2 + 8.8i along a, −2.1 + 8.7i along b and −1.5 + 12i along c."]}, "run_times": {"this_property": ["Our DFT code, r²SCAN single point with independent-particle optics (8 atoms, 480 k-points, 63 empty bands): 23 min on 4 vCPUs (AMD EPYC)."]}}